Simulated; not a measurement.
{"formula": "CaCoNiAs2", "space_group": "I-4m2", "property": "magnetocrystalline anisotropy and orbital moments", "method": {"name": "r²SCAN with spin–orbit coupling, in the projected form, by second variation, summed by tetrahedra", "program": "dft", "known_error": "On 20 ferromagnetic metals in our tests, given their measured structures and orders, it had the measured easy direction for 16 and the anisotropy constant within a factor of two for 10, but another order can reverse its sign. r²SCAN has no unique form for spins that can tilt. On 60 random magnets with small cells, in the DFT code but with smearing, older PAW data and coarser k-meshes, the spin–orbit part in its multicollinear form, which we trust less, differed from the projected form's by a median of 21%, and had the other sign for 6. In the projected form, second variation came within 10% of self-consistent runs for 56 of the 58 of those that had both."}, "notes": ["The anisotropy field is 2K/M, the magnetic hardness is √(K/μ₀M²), and the bound on the energy product is for a coercivity as large as that field.", "The anisotropy is for 0 K, and includes the dipolar energy. We haven't tested the orbital moments against measurements.", "The remaining notes are on the crystal's structure and ground state.", "r²SCAN puts the magnetic metals Cr, Fe and Co too low in energy beside many of their compounds, so one that has been made can seem unstable, most of all where that element is among its competing phases.", "r²SCAN can give a metal moments that are too large, or that the real one lacks, and can choose the wrong order."], "caution": "The crystal's structure or ground state is in some doubt; see the notes after the results.", "values": {"anisotropy_constant_MJ_per_m3": 0.46, "anisotropy_energy_meV_per_magnetic_atom": 0.23, "easy_axis": "c", "direction_is_clear_of_the_k_point_error": true, "anisotropy_field_T": 4.8, "magnetic_hardness_parameter": 3.16, "bound_on_the_energy_product_kJ_per_m3": 11, "spin_magnetisation_T": 0.24, "orbital_moments_μB": {"spins along c": {"Co": 0.069, "Ni": 0.029}, "spins along a": {"Co": 0.056, "Ni": 0.01}}}, "structure": {"cell": {"a": 3.985, "c": 10.286}, "sites": [["Ca", "2a", 0, 0, 0], ["Co", "2c", 0, 0.5, 0.25], ["Ni", "2d", 0, 0.5, 0.75], ["As", "4e", 0, 0, 0.3704]], "relaxed_in": "r²SCAN", "starting_structure": "a calculated one from the Open Quantum Materials Database"}, "ground_state": {"method": "r²SCAN", "program": "dft", "energy_above_hull_meV_per_atom": 1, "magnetic_order": "ferromagnetic", "kind_of_order_is_decided_in_this_method": false}, "notes_on_the_results": {"notes": ["Spin–orbit coupling is added to the collinear state by second variation. In r²SCAN the spin moments within atomic spheres are Co 1.34, Ni 0.34 μB. The magnetic atoms are taken to be those of Co.", "The easy axis is c. Spins at right angles to it, along a, cost 0.234 meV per magnetic atom more, so K = 0.46 MJ/m³, to within about 0.02 from the k-points and how they are summed.", "In meV per magnetic atom, the energy along a less that along c is made of +0.256 from spin–orbit coupling in second variation with smearing, −0.016 from removing the smearing and −0.007 from the dipolar fields between the atoms (without a sample's shape). Half the change in each element's spin–orbit energy is Ca +0.001, Co +0.181, Ni +0.065, As +0.002. That splits what two elements cause together equally between them, and would add up to the first part if second order were exact.", "Orbital moments are means over a site's atoms, projected on orthogonalised (Löwdin) atomic orbitals, in second variation, and positive where parallel to the atom's spin.", "The dipolar part is summed over the spin density of the run without spin–orbit coupling. It leaves out each atom's field on itself, taking an atom to be all the points that lie nearest to it.", "In its projected form, r²SCAN sees the spin density only along the direction that is being tested, so a tilt of the spins away from that direction has no exchange field.", "The finest k-mesh has 4,096 points. The directions' energies are summed on it by tetrahedra, which have no smearing but converge more slowly with the k-mesh. The density, the spin and orbital moments and the elements' shares have a Gaussian smearing of 0.1 eV. The PAW data and the cutoff, of 561 eV, are the defaults of the DFT code.", "The remaining notes are on the crystal's structure and ground state.", "The magnetic order is undecided, since the lowest states are too close to rank with confidence."]}, "run_times": {"this_property": ["r²SCAN single point (5 atoms, 512 k-points, spin-polarised): 24 s on 4 vCPUs (Intel Xeon).", "NumPy and SciPy, dipolar sum over the spin density: 3 s on 4 vCPUs (Intel Xeon).", "r²SCAN single point with force-theorem magnetic anisotropy, continued from the converged state, 2 runs (5 atoms, 512 k-points, spin-polarised): 49 s and 2.7 min (4,096-point k-mesh for the non-self-consistent bands) on 4 vCPUs (Intel Xeon).", "Together these used 16 vCPU-minutes."]}}